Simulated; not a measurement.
{"formula": "Y2AgAuS4", "space_group": "P-6m2", "property": "effective masses", "method": {"name": "r²SCAN+rVV10 without spin–orbit coupling or phonons, as the bare bands' conductivity masses, averaged over each edge's carriers at 300 K", "program": "The DFT code and BoltzTraP2 26.3.1", "known_error": "In our tests against HSE06 with spin–orbit coupling, r²SCAN's mean masses were 8% off for the electrons of 12 semiconductors and 13% off for the holes of nine, which were mostly too light."}, "notes": ["A carrier's mass is the harmonic mean over directions.", "The distance to the next band is the least at one k-point, among the states within 0.1 eV of the edge.", "Spin–orbit coupling on its heavy atoms can change the masses markedly.", "Spin–orbit coupling splits a degenerate valence top, and can make the holes' density-of-states mass lighter.", "The remaining notes are on the crystal's structure and ground state.", "r²SCAN+rVV10 puts Cu's and Ag's filled d levels too high, so such a compound's gap is typically 0.6 to 1.1 eV too narrow, and can close.", "With spin–orbit coupling a gap in r²SCAN+rVV10 is usually too narrow, so it needn't be nearer the real one than the gap without."], "values": {"electron_mass_mₑ": 0.68, "electron_masses_by_direction_mₑ": {"in the ab plane": 0.92, "along c": 0.44}, "electron_density_of_states_mass_mₑ": 2.3, "effective_density_of_conduction_states_at_300_K_per_cm3": 9e+19, "conduction_bottom_at": "M", "distance_to_the_next_conduction_band_eV": 0.43, "hole_mass_mₑ": 0.7, "hole_masses_by_direction_mₑ": {"in the ab plane": 0.79, "along c": 0.57}, "hole_density_of_states_mass_mₑ": 1.1, "effective_density_of_valence_states_at_300_K_per_cm3": 2.8e+19, "valence_top_at": "Γ", "distance_to_the_next_valence_band_eV": 0.0}, "structure": {"cell": {"a": 4.046, "c": 14.884}, "sites": [["Ag", "1a", 0, 0, 0], ["Y", "2h", "1/3", "2/3", 0.2523], ["Au", "1f", "2/3", "1/3", 0.5], ["S", "2g", 0, 0, 0.157], ["S", "2i", "2/3", "1/3", 0.3469]], "relaxed_in": "r²SCAN+rVV10", "starting_structure": "a calculated one from the Open Quantum Materials Database"}, "ground_state": {"method": "r²SCAN+rVV10", "program": "dft", "energy_above_hull_meV_per_atom": 85, "magnetic_order": "none"}, "notes_on_the_results": {"notes": ["Two bands meet at the valence top."]}, "run_times": {"this_property": ["r²SCAN+rVV10 single point with band energies (8 atoms, 72 k-points, bands at 28 k-points): 14 s on 4 vCPUs (AMD EPYC).", "r²SCAN+rVV10 single point with band energies, 4 runs (8 atoms, 72 k-points): from 10 s to 18 s (both of those: bands at 320 k-points) on 16 vCPUs (AMD EPYC), summing to 51 s.", "BoltzTraP2, band interpolation and Boltzmann transport (8 atoms, 6 bands, 376 irreducible k-points): 3 s on 4 vCPUs (AMD EPYC).", "Together these used 15 vCPU-minutes."]}}